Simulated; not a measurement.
{"formula": "C10H15NO2S", "space_group": "P2_1", "property": "Bader charges", "method": {"name": "r²SCAN+rVV10, with Bader's analysis of the density", "program": "our DFT code", "known_error": "In our tests on over 100 crystals, our DFT code's and VASP's mean charges of an element differed by 0.01 e in the median, and by about 0.3 e at most, in perchlorates, where our DFT code's match a calculation with all the electrons."}, "notes": ["Sites are numbered by element in the order of the structure's list, and are given only where an element's atoms differ by 0.05 e or more.", "A Bader charge is not an oxidation state: in a salt it's usually smaller, and in an alloy it also counts how the atoms share the space.", "Our own script averages the atoms' charges, and gives any maximum of the density on a bond between two like atoms of a non-metal or metalloid to those atoms.", "The remaining notes are on the crystal's structure and ground state.", "In a crystal of molecules, the gap in r²SCAN+rVV10 was typically 35 to 45% narrower than by G₀W₀ in our tests."], "structure": {"cell": {"a": 7.867, "b": 7.268, "c": 8.736, "beta": 94.41}, "sites": [["C", "2a", 0.0147, -0.008, 0.2838], ["C", "2a", 0.1021, 0.5313, 0.8631], ["C", "2a", 0.1113, 0.5, 0.5971], ["C", "2a", 0.1485, 0.7369, 0.8577], ["C", "2a", 0.2555, 0.226, 0.808], ["C", "2a", 0.272, 0.4341, 0.8294], ["C", "2a", 0.2699, 0.7457, 0.7265], ["C", "2a", 0.2841, 0.5411, 0.6763], ["C", "2a", 0.4222, 0.4727, 0.9454], ["C", "2a", 0.414, 0.4935, 0.5643], ["H", "2a", 0.0489, 0.4876, 0.9687], ["H", "2a", 0.0352, 0.8213, 0.8324], ["H", "2a", 0.0746, 0.8563, 0.2845], ["H", "2a", 0.117, 0.0926, 0.3047], ["H", "2a", 0.1583, 0.1843, 0.7187], ["H", "2a", 0.2112, 0.7833, 0.9666], ["H", "2a", 0.2236, 0.1627, 0.9157], ["H", "2a", 0.2203, 0.8327, 0.6313], ["H", "2a", 0.3773, 0.1673, 0.7799], ["H", "2a", 0.4024, 0.404, 0.0536], ["H", "2a", 0.3966, 0.7953, 0.7655], ["H", "2a", 0.4411, 0.6183, 0.9698], ["H", "2a", 0.4706, 0.358, 0.5855], ["H", "2a", 0.5146, 0.595, 0.5558], ["H", "2a", 0.4606, 0.9192, 0.0979], ["O", "2a", 0.3004, 0.6527, 0.2976], ["O", "2a", 0.3125, 0.3137, 0.3021], ["N", "2a", 0.0921, 0.4735, 0.4517], ["S", "2a", 0.2856, 0.4837, 0.3825]], "relaxed_in": "r²SCAN+rVV10", "starting_structure": "a measured one from the Crystallography Open Database"}, "values": {"mean_charges_e": {"C": 0.05, "H": 0.04, "O": -1.38, "N": -1.36, "S": 2.96}, "charges_of_unlike_sites_e": {"C1": -0.04, "C2": 0.02, "C3": 0.71, "C4": 0.0, "C5": -0.04, "C6": 0.06, "C7": -0.02, "C8": 0.02, "C9": -0.03, "C10": -0.17, "H1": 0.02, "H2": 0.02, "H3": 0.09, "H4": 0.1, "H5": 0.02, "H6": 0.01, "H7": 0.02, "H8": 0.03, "H9": 0.02, "H10": 0.04, "H11": 0.05, "H12": 0.02, "H13": 0.1, "H14": 0.1, "H15": 0.01}, "mean_basin_volumes_Å3": {"C": 8.2, "H": 6.5, "O": 18.8, "N": 17.5, "S": 6.3}}, "ground_state": {"method": "r²SCAN+rVV10", "program": "our DFT code", "energy_above_hull_meV_per_atom": 166, "magnetic_order": "none"}, "notes_on_the_results": {"notes": ["The basins leave out 3% of the cell, where the density is under 0.001 electrons per bohr³.", "The remaining notes are on the crystal's structure and ground state.", "Its volume ends 8% smaller and its cell's b ends 6% shorter than in the measured structure from which it began. The calculation leaves out thermal and zero-point expansion."]}, "run_times": {"this_property": ["Our DFT code, r²SCAN+rVV10 single point with Bader charges (58 atoms, 80 k-points): 78 s on 16 vCPUs (Intel Xeon)."]}}